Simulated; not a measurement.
{"formula": "Sm5Tb3N8", "space_group": "R-3m", "property": "effective masses", "method": {"name": "r²SCAN without spin–orbit coupling or phonons, as the bare bands' conductivity masses, averaged over each edge's carriers at 300 K", "program": "Our DFT code and BoltzTraP2 26.3.1"}, "notes": ["A carrier's mass is the harmonic mean over directions.", "The distance to the next band is the least at one k-point, among the states within 0.1 eV of the edge.", "Real 4f levels, which are left out, can lie within the gap, and then take the place of a band edge.", "The remaining notes are on the crystal's structure and ground state.", "Sm and Tb are calculated as trivalent, with their 4f electrons held in the core, so those moments and levels are left out. Their PAW files are pslibrary's, regenerated with an added f projector that was set by agreement with VASP.", "Sm's empty 4f level may really lie below the conduction band, and narrow the gap."], "caution": "Some of these results are doubtful; see the notes after them.", "values": {"electron_mass_mₑ": 0.15, "electron_masses_by_direction_mₑ": {"in the ab plane": 0.15, "along c": 0.16}, "electron_density_of_states_mass_mₑ": 0.42, "effective_density_of_conduction_states_at_300_K_per_cm3": 6.7e+18, "conduction_bottom_at": "Γ", "distance_to_the_next_conduction_band_eV": 0.0, "hole_mass_mₑ": 0.45, "hole_masses_by_direction_mₑ": {"in the ab plane": 0.45, "along c": 0.46}, "hole_density_of_states_mass_mₑ": 1.1, "effective_density_of_valence_states_at_300_K_per_cm3": 3e+19, "valence_top_at": "Γ", "distance_to_the_next_valence_band_eV": 0.0}, "structure": {"cell": {"a": 7.08, "c": 17.346}, "sites": [["Sm", "3a", 0, 0, 0], ["Sm", "3b", 0, 0, 0.5], ["Sm", "9d", 0.5, 0, 0.5], ["Tb", "9e", 0.5, 0, 0], ["N", "6c", 0, 0, 0.2518], ["N", "18h", 0.1654, 0.8346, 0.5846]], "relaxed_in": "r²SCAN", "starting_structure": "a calculated one from the Alexandria database"}, "ground_state": {"method": "r²SCAN", "program": "our DFT code", "energy_above_hull_meV_per_atom": 6, "magnetic_order_without_4f_moments": "none"}, "notes_on_the_results": {"notes": ["Three bands meet at the valence top, to within 5 meV.", "The gap of these bands, 0.22 eV, is well under HSE06's, 0.69, so a light band's mass is probably too light.", "The remaining notes are on the crystal's structure and ground state.", "In r²SCAN, a gap as narrow as this crystal's is often half the real one, or less."], "on_the_method": {"known_error": "These bands' gap is far from HSE06's, which our tests don't cover, and a light band's mass can then be off by a factor of two or more."}}, "run_times": {"this_property": ["Our DFT code, r²SCAN single point with band energies (16 atoms, 108 k-points, bands at 32 k-points): 28 s on 4 vCPUs (Intel Xeon).", "Our DFT code, r²SCAN single point with band energies, 5 runs (16 atoms, 108 k-points): from 15 s (bands at 110 k-points) to 27 s (bands at 256 k-points) on 16 vCPUs (Intel Xeon), summing to 1.9 min.", "BoltzTraP2, band interpolation and Boltzmann transport (16 atoms, 12 bands, 633 irreducible k-points): 14 s on 4 vCPUs (AMD EPYC).", "Together these used 32 vCPU-minutes."]}}